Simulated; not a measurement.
{"formula": "Fe5Cr(PO4)6", "space_group": "R3", "property": "magnetic ground state among collinear orders", "method": {"name": "r²SCAN+U (U = 2.5 eV on Fe and 1 eV on Cr)", "program": "dft", "known_error": "On oxides and halides with a U in our tests, it told rightly whether a magnet has a net moment or is an antiferromagnet in 158 of 184, missed measured ordered moments by 0.3 μB on average, and gave an order to 10 of 11 that really have none. Its competing phases and elements may have used any of our builds. Put on one zero, their energies agreed within 0.13 meV per atom in nine of ten, but about one magnetic run in fifty ended in another state."}, "notes": ["The moments are spins alone, and a site's is that within a sphere whose radius is about 0.4 of its atom's shortest bond.", "A label such as Fe1 counts that element's sites, in the structure's order.", "In our tests on oxides, the gap in r²SCAN with a U missed measured ones by 0.5 eV on average, and was about as often too wide as too narrow."], "caution": "Some of these results are doubtful; see the notes after them.", "structure": {"cell": {"a": 8.552, "c": 20.141}, "sites": [["Fe", "3a", 0, 0, 0], ["Fe", "3a", 0, 0, 0.1449], ["Fe", "3a", 0, 0, 0.352], ["Fe", "3a", 0, 0, 0.4982], ["Fe", "3a", 0, 0, 0.6453], ["Cr", "3a", 0, 0, 0.8572], ["P", "9b", 0.0348, 0.6667, 0.9147], ["P", "9b", 0.0384, 0.3708, 0.4159], ["O", "9b", 0.0083, 0.8042, 0.3102], ["O", "9b", 0.0089, 0.2002, 0.8107], ["O", "9b", 0.0079, 0.8331, 0.9258], ["O", "9b", 0.0098, 0.1772, 0.4269], ["O", "9b", 0.1406, 0.6798, 0.853], ["O", "9b", 0.1413, 0.4604, 0.3531], ["O", "9b", 0.1665, 0.6769, 0.2369], ["O", "9b", 0.1669, 0.487, 0.7375]], "relaxed_in": "r²SCAN+U (U = 2.5 eV on Fe and 1 eV on Cr)", "starting_structure": "a calculated one from the Materials Project"}, "values": {"magnetic_order": "ferrimagnetic", "kind_of_order_is_decided_in_this_method": true, "net_moment_μB_per_formula_unit": 2.0, "magnetisation_T": 0.055, "site_moments_μB": {"Fe1": 4.09, "Fe2": -3.96, "Fe3": 3.98, "Fe4": -4.11, "Fe5": 3.96, "Cr": -2.35, "O1": 0.09, "O3": 0.07, "O5": -0.08, "O6": 0.08}, "list_of_orders": [{"order": "the ground state's order (spins opposed in all of the Cr–Fe1 pairs at 2.89 Å, all of the Fe1–Fe2 pairs at 2.91 Å, all of the Fe3–Fe4 pairs at 2.94 Å and all of the Fe4–Fe5 pairs at 2.96 Å)", "energy_meV_per_magnetic_atom": -25}, {"order": "spins opposed in all of the Cr–Fe1 pairs at 2.89 Å, all of the Fe1–Fe2 pairs at 2.91 Å, all of the Fe3–Fe4 pairs at 2.94 Å and none of the Fe4–Fe5 pairs at 2.96 Å", "energy_meV_per_magnetic_atom": -24}, {"order": "spins opposed in all of the Cr–Fe1 pairs at 2.89 Å, none of the Fe1–Fe2 pairs at 2.91 Å, all of the Fe3–Fe4 pairs at 2.94 Å and all of the Fe4–Fe5 pairs at 2.96 Å", "energy_meV_per_magnetic_atom": -23}, {"order": "Cr opposed to Fe (spins opposed in all of the Cr–Fe1 pairs at 2.89 Å, none of the Fe1–Fe2 pairs at 2.91 Å, none of the Fe3–Fe4 pairs at 2.94 Å and none of the Fe4–Fe5 pairs at 2.96 Å)", "energy_meV_per_magnetic_atom": -12.0}, {"order": "parallel spins", "energy_meV_per_magnetic_atom": 0}]}, "ground_state": {"method": "r²SCAN+U", "program": "dft", "energy_above_hull_meV_per_atom": 38}, "notes_on_the_results": {"notes": ["By their coarse meshes of k-points, the list's energies can be several meV off.", "Spins are opposed in all of the Cr–Fe1 pairs at 2.88 Å and in all of the Fe1–Fe2 pairs at 2.92 Å.", "This is the lowest state found from 50 collinear starts. The list's distances and energies, per Fe or Cr atom, are from rougher runs with fewer k-points, on the structure relaxed from parallel spins. With the two compared states relaxed and with the full k-points, this state lies 25 meV per Fe or Cr atom below parallel spins. The list leaves out further states, from −22 up."]}}